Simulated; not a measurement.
{"formula": "LaIrSb2", "space_group": "Cmmm", "property": "band gap", "method": {"name": "HSE06, without phonons or spin–orbit coupling, but for the values that name the coupling", "program": "dft", "known_error": "In our tests HSE06 closed several narrow gaps, of up to 0.3 eV, and an optical one of 0.75 eV. A zero can also be false where the real crystal has a lower symmetry."}, "structure": {"cell": {"a": 5.858, "b": 7.995, "c": 4.306}, "sites": [["La", "2a", 0, 0, 0], ["Ir", "2b", 0.5, 0, 0], ["Sb", "4j", 0, 0.3045, 0.5]], "relaxed_in": "r²SCAN+rVV10", "starting_structure": "a calculated one from the Alexandria database"}, "values": {"band_gap_eV": 0.0, "band_gap_with_spin_orbit_eV": 0.0}, "ground_state": {"method": "r²SCAN+rVV10", "program": "dft", "energy_above_hull_meV_per_atom": 99, "band_gap_eV": 0.0, "band_gap_with_spin_orbit_eV": 0.0, "magnetic_order": "none"}, "notes_on_the_results": {"notes": ["When HSE06 is made self-consistent with spin–orbit coupling, there is still no gap."]}, "run_times": {"this_property": ["HSE06 single point with band energies (4 atoms, 216 k-points, bands at 9 k-points): 12 s on 16 vCPUs (AMD EPYC).", "r²SCAN+SOC single point with band energies (4 atoms, 288 k-points, with a search for the band edges over many further k-points): 24 s on 16 vCPUs (Intel Xeon).", "HSE06+SOC single point with band energies (4 atoms, 216 k-points, bands at 4 k-points): 3.5 min on 16 vCPUs (Intel Xeon).", "r²SCAN single point, 2 runs (4 atoms): 9 s (90 k-points) and 35 s (2,112 k-points) on 4 vCPUs (Intel Xeon).", "r²SCAN single point with band energies, 3 runs (4 atoms, 448 k-points): from 7 s (bands at 20 k-points) to 15 s (bands at 346 k-points) on 4 vCPUs (Intel Xeon), summing to 31 s.", "r²SCAN single point with band energies (4 atoms, 448 k-points, bands at 1,096 k-points): 7 s on 16 vCPUs (AMD EPYC).", "Together these used 72 vCPU-minutes."]}}